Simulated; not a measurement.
{"formula": "La5Bi3", "space_group": "P6_3/mcm", "property": "surface energy and work function", "of": {"face": "(1 0 -1 0)", "termination": "Bi, with La at 0.43 Å beneath it as cut"}, "method": {"name": "r²SCAN+rVV10 on a slab", "program": "dft", "known_error": "In our r²SCAN tests on four faces of Fe and Ni, work functions were 0.25 to 1.0 eV too low, and Fe's mean surface energy matched measurement; other magnets' are untested."}, "notes": ["Those differ slightly, which adds to the error of any difference between the runs, and can by itself fail a check.", "The slab was started in the crystal's magnetic order, and no other was tried at the face.", "The surface stress is rough: in our test on one face of a metal, it went from 0.8 to 1.9 N/m with the mesh and the thickness.", "The cut breaks 18.5 La–Bi (3.45 to 3.52 Å) and 12.3 La–La (4.05 Å) bonds per nm², for the two new faces together.", "The slab is bare and stoichiometric. A learned potential (PET-OMat) chose its cut and starting positions, from which r²SCAN+rVV10 relaxed it. A reconstruction may have been missed, and no other thickness was tried.", "The values leave out spin–orbit coupling."], "caution": "The crystal's structure or ground state is in some doubt; see the notes after the results.", "values": {"surface_energy_J_per_m2": 0.9, "work_function_eV": 3.45, "tensile_surface_stress_averaged_over_directions_N_per_m": 1.2, "outer_atoms_move_out_from_slab_middle_A": {"Bi": 0.02}}, "structure": {"cell": {"a": 9.688, "c": 6.7}, "sites": [["La", "4d", "1/3", "2/3", 0], ["La", "6g", 0.2522, 0, 0.25], ["Bi", "6g", 0.6156, 0, 0.25]], "relaxed_in": "r²SCAN+rVV10", "starting_structure": "a calculated one from the Materials Project", "slab": {"atoms": 32, "thickness_A": 16.8, "surface_cell": {"a": 6.7, "b": 9.69, "gamma": 90.0}}}, "ground_state": {"method": "r²SCAN+rVV10", "program": "dft", "energy_above_hull_meV_per_atom": 12, "magnetic_order": "ferromagnetic", "kind_of_order_is_decided_in_this_method": false}, "notes_on_the_results": {"notes": ["The remaining notes are on the crystal's structure and ground state.", "Learned potentials relaxed some other structures of this formula and put them higher, and DFT didn't calculate them, so one may still be lower.", "The magnetic order is undecided, since the lowest states are too close to rank with confidence. DFT often gives a metal weak moments that the real one lacks, so this one's may not be real."]}, "run_times": {"this_property": ["The learned potential PET-OMat, first guess at the structure, which DFT may not use (16 atoms): 13 s on 4 vCPUs (AMD EPYC).", "The learned potential PET-OMat, screening and relaxations of candidate slabs, 3 runs (at most 96 atoms): from 32 s (1 face) to 3.4 min (11 faces) on 16 vCPUs (AMD EPYC), summing to 4.7 min.", "r²SCAN+rVV10 relaxation in a fixed cell, 4 runs (32 atoms, spin-polarised, cell with vacuum): from 1.7 min to 9.2 min (both of those: 16 k-points, 5 steps) on 16 vCPUs (AMD EPYC), summing to 20 min.", "r²SCAN+rVV10 single point, 6 runs (spin-polarised): from 80 s (16 atoms, 360 k-points) to 7.8 min (32 atoms, 54 k-points, cell with vacuum) on 16 vCPUs (AMD EPYC), summing to 23 min.", "r²SCAN+rVV10 single point (16 atoms, 432 k-points, spin-polarised): 7 s on one H100 GPU.", "r²SCAN+rVV10 relaxation in a fixed cell (32 atoms, 16 k-points, spin-polarised, cell with vacuum, 4 steps): 13 min on 16 vCPUs (AMD EPYC).", "r²SCAN+rVV10 single point (32 atoms, 30 k-points, spin-polarised, cell with vacuum): 41 min on 16 vCPUs (AMD EPYC).", "Together these used 27 vCPU-hours and 7 s of an H100.", "These runs were for 5 cuts of its faces together."]}}